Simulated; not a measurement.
{"formula": "C24H28N4O4", "space_group": "P-1", "property": "refractive index and optical absorption", "method": {"name": "r²SCAN+rVV10 by independent particles, moved to HSE06's gap, without excitons, local fields, phonons or spin–orbit coupling", "program": "dft", "known_error": "In our tests on three crystals of molecules or rare-gas atoms the refractive index was 6 to 9% too high, partly because their relaxed cells are denser than the measured ones."}, "notes": ["Local fields, which are strong in a molecule or a molecular ion, would lower the index most along its bonds, and can halve the birefringence, though they hardly changed a carbonate's.", "The onsets rest on HSE06's gap, which is too narrow in such crystals, and leave out excitons, which lower a real edge and so take back much of that error, or reverse it. In our two tests, that gap lay 0.3 and 0.4 eV above the measured edge of absorption.", "Coordinates of k are in the reciprocal axes of the conventional cell.", "The remaining notes are on the crystal's structure and ground state.", "In a crystal of molecules, the gap in r²SCAN+rVV10 was typically 35 to 45% narrower than by G₀W₀ in our tests."], "caution": "The crystal's structure or ground state is in some doubt; see the notes after the results.", "values": {"refractive_index_at_long_wavelengths": 1.77, "electronic_permittivity": 3.15, "refractive_index_at_589_nm": 1.83, "refractive_index_at_589_nm_by_polarisation": {"at 10° from b": 1.57, "at 16° from a": 1.91, "nearly perpendicular to the ab plane": 1.98}, "birefringence_at_long_wavelengths": 0.35, "birefringence_at_589_nm": 0.416, "abbe_number": 17, "onset_of_direct_absorption_at_1_per_μm_eV": 3.76, "onset_above_band_gap_eV": 0.02, "onset_of_direct_absorption_at_10_per_μm_eV": 3.76, "direct_absorption_at_589_nm_per_μm": 0, "efficiency_of_an_ideal_solar_cell_0.5_μm_thick_by_direct_absorption_percent": 0.4}, "structure": {"cell": {"a": 6.068, "b": 9.329, "c": 9.497, "alpha": 86.59, "beta": 72.22, "gamma": 86.2}, "sites": [["C", "2i", 0.0161, 0.4715, 0.1921], ["C", "2i", 0.0428, 0.7724, 0.5403], ["C", "2i", 0.0659, 0.793, 0.3826], ["C", "2i", 0.06, 0.3105, 0.2144], ["C", "2i", 0.094, 0.1367, 0.8171], ["C", "2i", 0.1226, 0.1589, 0.6667], ["C", "2i", 0.1214, 0.8366, 0.0796], ["C", "2i", 0.1742, 0.2668, 0.3363], ["C", "2i", 0.2815, 0.7644, 0.2776], ["C", "2i", 0.3085, 0.7861, 0.1277], ["C", "2i", 0.3045, 0.3853, 0.3755], ["C", "2i", 0.3317, 0.1315, 0.2876], ["H", "2i", 0.115, 0.4829, 0.7133], ["H", "2i", 0.1428, 0.853, 0.9623], ["H", "2i", 0.1594, 0.266, 0.1087], ["H", "2i", 0.1779, 0.5257, 0.1676], ["H", "2i", 0.1893, 0.478, 0.4192], ["H", "2i", 0.2415, 0.0983, 0.8531], ["H", "2i", 0.2392, 0.0536, 0.2491], ["H", "2i", 0.2915, 0.1365, 0.5885], ["H", "2i", 0.3868, 0.3447, 0.4582], ["H", "2i", 0.3924, 0.0806, 0.3761], ["H", "2i", 0.4266, 0.7223, 0.3141], ["H", "2i", 0.4419, 0.4214, 0.2782], ["H", "2i", 0.475, 0.7591, 0.0487], ["H", "2i", 0.4843, 0.1616, 0.1975], ["O", "2i", 0.1589, 0.7586, 0.7382], ["O", "2i", 0.2862, 0.4606, 0.916], ["N", "2i", 0.0752, 0.4962, 0.9337], ["N", "2i", 0.2185, 0.7888, 0.5852]], "relaxed_in": "r²SCAN+rVV10", "starting_structure": "a measured one from the Crystallography Open Database"}, "ground_state": {"method": "r²SCAN+rVV10", "program": "dft", "energy_above_hull_meV_per_atom": 297, "magnetic_order": "none"}, "notes_on_the_results": {"notes": ["Every transition is moved up by 0.94 eV, which makes the least direct gap 3.76 eV, as in HSE06. That is also its band gap, to within 0.02 eV.", "The transition across r²SCAN+rVV10's least direct gap, at the zone-boundary point k = (0, 0.5, 0), is weak: its Kane energy 2|p|²/m is 0.79 eV, as a mean over polarisations. The first transition at that point whose mean Kane energy is 1 eV or more lies 0.79 eV higher. But absorption is strong just above that gap, so the transition across the least direct gap doesn't describe the edge.", "Some polarisation reaches 1 per μm at 3.76 eV, and each has done so by 4.28 eV. But they don't all reach it at once until 5.45 eV.", "Up to 11 eV, the mean ε₂, smoothed by 0.1 eV, has 5 peaks, of which the lowest in energy and the most prominent are 5.1 at 4.7 eV, 2.1 at 5.5 eV, 3.2 at 6.3 eV and 1.1 at 7.3 eV.", "The remaining notes are on the crystal's structure and ground state.", "Its volume ends 8% smaller than in the measured structure from which it began. The calculation leaves out thermal and zero-point expansion.", "Another structure of this formula, a measured one (COD 2231669) in space group C2/c, made of separate C₆H₇ON molecules, lies 154 meV per atom below the crystal."]}, "run_times": {"this_property": ["HSE06 single point with band energies (60 atoms, 24 k-points, bands at 4 k-points): 27 s on 32 vCPUs (Intel Xeon).", "r²SCAN+rVV10 single point with independent-particle optics (60 atoms, 40 k-points, 217 bands, k·p interpolation between the k-points): 36 s on 16 vCPUs (AMD EPYC).", "r²SCAN+rVV10 single point with independent-particle optics (60 atoms, 40 k-points, 1 k-point for the optics, 81 empty bands): 33 s on 16 vCPUs (AMD EPYC).", "Together these used 33 vCPU-minutes."]}}